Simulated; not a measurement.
{"formula": "YNb2Mn9", "space_group": "C2/m", "property": "altermagnetism and spin splitting", "method": {"name": "r²SCAN", "program": "dft", "known_error": "Its classing of a given order agreed with a second analysis for all 137 antiferromagnets in our tests, so it is as sure as the calculated order and structure."}, "notes": ["The remaining notes are on the crystal's structure and ground state.", "r²SCAN can give a metal moments that are too large, or that the real one lacks, and can choose the wrong order.", "r²SCAN's large moments on Mn made several metals' volumes over 5% too large in our tests."], "structure": {"cell": {"a": 8.852, "b": 5.183, "c": 8.761, "beta": 109.98}, "sites": [["Y", "2a", 0, 0, 0], ["Nb", "4i", 0.1295, 0, 0.4289], ["Mn", "2d", 0, 0.5, 0.5], ["Mn", "4i", 0.3373, 0, 0.0122], ["Mn", "4i", 0.4058, 0, 0.731], ["Mn", "8j", 0.1705, 0.2476, 0.7405]], "relaxed_in": "r²SCAN", "starting_structure": "a calculated one from the Alexandria database"}, "values": {"is_altermagnet": false, "largest_spin_moment_within_a_sphere_μB": 3.54}, "ground_state": {"method": "r²SCAN", "program": "dft", "energy_above_hull_meV_per_atom": 50, "magnetic_order": "antiferromagnetic"}, "notes_on_the_results": {"notes": ["In the calculated order, spins are opposed in all of the Mn1–Mn3 pairs at 2.44 Å and in all of the Mn3–Mn4 pairs at 2.47 Å. An element's sites are numbered as they come in the structure. The real crystal's pattern can be another.", "It isn't an altermagnet, since a translation takes one spin's atoms to the other's, which makes the two spins' bands the same at every k-point. None of the orders that were searched is one.", "The remaining notes are on the crystal's structure and ground state.", "The crystal's relaxation began in space group R-3m with 12 atoms in the primitive cell, and didn't keep that symmetry."]}}